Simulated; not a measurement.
{"formula": "Na2MgSi5O12", "space_group": "P2/c", "property": "spin–orbit splittings at the band edges", "method": {"name": "r²SCAN with spin–orbit coupling", "program": "dft", "known_error": "In our tests on 11 semiconductors with no atom heavier than tellurium, r²SCAN's split-off energies were typically 5% under the measured ones (in Carrier and Wei, arXiv:cond-mat/0403409), while its gaps are usually too narrow, and its spin splittings have had only one test against measurement (Sakano et al., arXiv:1205.3005)."}, "notes": ["The bands, and so the gap, were made self-consistent with spin–orbit coupling, with no atom moved.", "The crystal has an inversion, which with time reversal keeps every level twofold, so no band's spins are split.", "Coordinates of k are in the reciprocal axes of the conventional cell.", "The remaining notes are on the crystal's structure and ground state.", "The gap in r²SCAN is typically 20 to 30% too narrow, by our tests."], "structure": {"cell": {"a": 5.272, "b": 8.629, "c": 9.236, "beta": 104.62}, "sites": [["Na", "2e", 0, 0.052, 0.25], ["Na", "2f", 0.5, 0.4571, 0.25], ["Mg", "2e", 0, 0.6553, 0.25], ["Si", "2f", 0.5, 0.8469, 0.25], ["Si", "4g", 0.1989, 0.3351, 0.4628], ["Si", "4g", 0.3182, 0.1515, 0.0448], ["O", "4g", 0.0854, 0.2472, 0.0924], ["O", "4g", 0.1929, 0.4942, 0.9018], ["O", "4g", 0.2606, 0.1558, 0.8621], ["O", "4g", 0.3004, 0.307, 0.6439], ["O", "4g", 0.3168, 0.0151, 0.6243], ["O", "4g", 0.3994, 0.2336, 0.3872]], "relaxed_in": "r²SCAN", "starting_structure": "a measured one from the Crystallography Open Database"}, "values": {"r²SCAN_gap_without_the_coupling_eV": 5.92, "r²SCAN_gap_with_the_coupling_eV": 5.92, "valence_top_at": "zone-boundary point k = (0, 0.5, 0)", "conduction_bottom_at": "Γ", "valence_spin_splitting_meV": 0, "valence_spin_splitting_coefficient_α_eV_Å": 0, "conduction_spin_splitting_meV": 0, "conduction_spin_splitting_coefficient_α_eV_Å": 0}, "ground_state": {"method": "r²SCAN", "program": "dft", "energy_above_hull_meV_per_atom": 13, "magnetic_order": "none"}, "notes_on_the_results": {"notes": ["Without the coupling, neither edge is a threefold level that lies clear of the other bands, so no split-off energy is given."]}, "run_times": {"this_property": ["r²SCAN+SOC single point with band energies (40 atoms, 24 k-points, with a search for the band edges over many further k-points): 38 s on 16 vCPUs (AMD EPYC)."]}}